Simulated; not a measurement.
{"material": "amorphous Pr₀.₆Ti₀.₄O₁.₀₃N₀.₄₄ on GaN", "family": "amorphous insulators on GaN and silicon carbide", "design": {"channel": "GaN", "host": "Pr", "guest": "Ti", "share": 0.4, "nitrogen": 0.3}, "what": "one periodic stack of amorphous Pr₀.₆Ti₀.₄O₁.₀₃N₀.₄₄ and GaN(0001), with two interfaces", "formula": "Ga120Pr25Ti17H18N141O49", "method": "Quenched from the melt with the learned potential PET-MAD, and partly relaxed in r²SCAN (our DFT code) with the channel's inner planes held. The barriers use this stack's line-up, HSE06 edges for the channel, and dielectric-dependent PBE0 edges for the vibrating glass. The channel is two mirrored halves, whose backs are capped with hydrogen and face each other across a gap.", "check_against_measurements": {"summary": "Barriers for holes were compared with 18 photoemission values from three groups, mostly of simple oxides on GaN. A change of insulator within one group's values was 0.63 eV off, against 1.03 eV for predicting no change, but among the metal oxides alone it was hardly better than predicting no change. Barriers for electrons failed the same check (1.6 eV off, no better than no change), and oxynitrides, the interface's own dipole and the other properties are unchecked.", "properties": {"barrier for holes": {"bar": "missed, with an error in a change of 0.63 eV, where 0.5 was allowed and predicting no change gives 1.03", "least_change_taken_as_resolved": "0.65 eV"}}, "failed": {"barrier for electrons": "an error in a change of 1.63 eV, against a bar of 0.50 and 1.60 for predicting no change"}}, "known_limit": "Against 12 measured cases on GaN and SiC, ten of this method's conduction edges were within about 0.8 eV, as often high as low. MgO's was about 3 eV too low, and that of an oxide of Al and Ti 1.5 eV too high. So a change in the barrier for electrons between insulators was no better than predicting none. Where our DFT code holds a lanthanide's 4f shell in the core, it uses pslibrary's PAW files with an added f projector. That projector was set by agreement with VASP, so a repeat in VASP isn't wholly independent.", "caveats": ["The learned potential treated Pr as La. DFT has Pr with its 4f shell in the core, so the edges leave out any 4f levels.", "By our own rule, a cell is partly crystallised if its cations' strongest Bragg peak is over half a perfect crystal's. Glassy ones have 0.15 to 0.4 of it, and some lie between.", "The hybrid's gaps of these glasses can miss those of real films by about 2 eV either way. Silica's is 9.9 eV against a measured 8.9 (Afanas'ev and Stesmans, 2000), and MgO's barriers on GaN are 2.3 eV for holes and 0.1 for electrons, against a measured 1.2 and 2.8 (Supardan and colleagues, 2019)."], "quench_ps": 13.8, "partly_crystallised": false, "strongest_bragg_peak_of_the_cations": 0.28, "barriers_ev": {"electrons": 1.301, "holes": -0.57}, "r2scan_gap_at_one_k_point_ev": 0.781, "largest_force_left_ev_angstrom": 0.085, "structure_from_learned_potential": {"lattice_angstrom": [[9.567, 5.524, 0.0], [-9.567, 5.524, 0.0], [0.0, 0.0, 48.425]], "sites_fractional": [["Ga", 0.0018, 0.4993, 0.5776], ["Ga", 0.168, 0.8273, 0.5814], ["Ga", 0.001, 0.996, 0.5821], ["Ga", 0.1665, 0.3302, 0.5723], ["Ga", 0.3318, 0.6621, 0.5806], ["Ga", 0.3334, 0.1691, 0.5811], ["Ga", 0.5031, 0.4928, 0.5787], ["Ga", 0.6679, 0.8324, 0.5825], ["Ga", 0.4997, 0.9986, 0.5724], ["Ga", 0.6665, 0.3304, 0.5785], ["Ga", 0.8336, 0.6643, 0.572], ["Ga", 0.8379, 0.1621, 0.5813], ["N", 0.1711, 0.6669, 0.5653], ["N", 0.331, 0.9987, 0.567], ["N", 0.1639, 0.1613, 0.566], ["N", 0.3365, 0.4981, 0.5664], ["N", 0.5001, 0.8295, 0.5672], ["N", 0.5006, 0.328, 0.5647], ["N", 0.6664, 0.667, 0.5662], ["N", 0.8341, 0.9945, 0.5673], ["N", 0.671, 0.1641, 0.5663], ["N", 0.8319, 0.4964, 0.5649], ["N", 0.0039, 0.8312, 0.5668], ["N", 0.9988, 0.3294, 0.5652], ["Ga", 0.1678, 0.6676, 0.5256], ["Ga", 0.3313, 1.0, 0.5256], ["Ga", 0.1662, 0.1642, 0.5253], ["Ga", 0.3349, 0.5013, 0.5251], ["Ga", 0.5003, 0.8311, 0.5256], ["Ga", 0.4998, 0.3323, 0.5253], ["Ga", 0.6653, 0.6673, 0.5252], ["Ga", 0.8336, 0.9991, 0.5268], ["Ga", 0.6691, 0.1678, 0.5252], ["Ga", 0.833, 0.4984, 0.5244], ["Ga", 0.0025, 0.8352, 0.5255], ["Ga", 0.9984, 0.3324, 0.5248], ["N", 0.0, 0.5, 0.5126], ["N", 0.1667, 0.8333, 0.5126], ["N", 0.0, 0.0, 0.5126], ["N", 0.1667, 0.3333, 0.5126], ["N", 0.3333, 0.6667, 0.5126], ["N", 0.3333, 0.1667, 0.5126], ["N", 0.5, 0.5, 0.5126], ["N", 0.6667, 0.8333, 0.5126], ["N", 0.5, 0.0, 0.5126], ["N", 0.6667, 0.3333, 0.5126], ["N", 0.8333, 0.6667, 0.5126], ["N", 0.8333, 0.1667, 0.5126], ["Ga", 0.0, 0.5, 0.4721], ["Ga", 0.1667, 0.8333, 0.4721], ["Ga", 0.0, 0.0, 0.4721], ["Ga", 0.1667, 0.3333, 0.4721], ["Ga", 0.3333, 0.6667, 0.4721], ["Ga", 0.3333, 0.1667, 0.4721], ["Ga", 0.5, 0.5, 0.4721], ["Ga", 0.6667, 0.8333, 0.4721], ["Ga", 0.5, 0.0, 0.4721], ["Ga", 0.6667, 0.3333, 0.4721], ["Ga", 0.8333, 0.6667, 0.4721], ["Ga", 0.8333, 0.1667, 0.4721], ["N", 0.1667, 0.6667, 0.4589], ["N", 0.3333, 1.0, 0.4589], ["N", 0.1667, 0.1667, 0.4589], ["N", 0.3333, 0.5, 0.4589], ["N", 0.5, 0.8333, 0.4589], ["N", 0.5, 0.3333, 0.4589], ["N", 0.6667, 0.6667, 0.4589], ["N", 0.8333, 1.0, 0.4589], ["N", 0.6667, 0.1667, 0.4589], ["N", 0.8333, 0.5, 0.4589], ["N", 0.0, 0.8333, 0.4589], ["N", 1.0, 0.3333, 0.4589], ["Ga", 0.1667, 0.6667, 0.4185], ["Ga", 0.3333, 1.0, 0.4185], ["Ga", 0.1667, 0.1667, 0.4185], ["Ga", 0.3333, 0.5, 0.4185], ["Ga", 0.5, 0.8333, 0.4185], ["Ga", 0.5, 0.3333, 0.4185], ["Ga", 0.6667, 0.6667, 0.4185], ["Ga", 0.8333, 1.0, 0.4185], ["Ga", 0.6667, 0.1667, 0.4185], ["Ga", 0.8333, 0.5, 0.4185], ["Ga", 0.0, 0.8333, 0.4185], ["Ga", 1.0, 0.3333, 0.4185], ["N", 0.0, 0.5, 0.4053], ["N", 0.1667, 0.8333, 0.4053], ["N", 0.0, 0.0, 0.4053], ["N", 0.1667, 0.3333, 0.4053], ["N", 0.3333, 0.6667, 0.4053], ["N", 0.3333, 0.1667, 0.4053], ["N", 0.5, 0.5, 0.4053], ["N", 0.6667, 0.8333, 0.4053], ["N", 0.5, 0.0, 0.4053], ["N", 0.6667, 0.3333, 0.4053], ["N", 0.8333, 0.6667, 0.4053], ["N", 0.8333, 0.1667, 0.4053], ["Ga", 0.0, 0.5, 0.3649], ["Ga", 0.1667, 0.8333, 0.3649], ["Ga", 0.0, 0.0, 0.3649], ["Ga", 0.1667, 0.3333, 0.3649], ["Ga", 0.3333, 0.6667, 0.3649], ["Ga", 0.3333, 0.1667, 0.3649], ["Ga", 0.5, 0.5, 0.3649], ["Ga", 0.6667, 0.8333, 0.3649], ["Ga", 0.5, 0.0, 0.3649], ["Ga", 0.6667, 0.3333, 0.3649], ["Ga", 0.8333, 0.6667, 0.3649], ["Ga", 0.8333, 0.1667, 0.3649], ["N", 0.1667, 0.6667, 0.3517], ["N", 0.3333, 1.0, 0.3517], ["N", 0.1667, 0.1667, 0.3517], ["N", 0.3333, 0.5, 0.3517], ["N", 0.5, 0.8333, 0.3517], ["N", 0.5, 0.3333, 0.3517], ["N", 0.6667, 0.6667, 0.3517], ["N", 0.8333, 1.0, 0.3517], ["N", 0.6667, 0.1667, 0.3517], ["N", 0.8333, 0.5, 0.3517], ["N", 0.0, 0.8333, 0.3517], ["N", 1.0, 0.3333, 0.3517], ["H", 0.3333, 1.0, 0.3306], ["H", 0.1667, 0.1667, 0.3306], ["H", 0.3333, 0.5, 0.3306], ["H", 0.5, 0.8333, 0.3306], ["H", 0.6667, 0.6667, 0.3306], ["H", 0.6667, 0.1667, 0.3306], ["H", 0.8333, 0.5, 0.3306], ["H", 0.0, 0.8333, 0.3306], ["H", 1.0, 0.3333, 0.3306], ["Ga", 0.9956, 0.5005, 0.9978], ["Ga", 0.1657, 0.8335, 0.0003], ["Ga", 0.0036, 0.0032, 0.9985], ["Ga", 0.1697, 0.3393, 0.9987], ["Ga", 0.3447, 0.6733, 0.009], ["Ga", 0.3346, 0.1739, 0.9996], ["Ga", 0.5213, 0.5027, 0.9996], ["Ga", 0.6766, 0.8388, 0.996], ["Ga", 0.4957, 0.9996, 0.9989], ["Ga", 0.6674, 0.3516, 0.9999], ["Ga", 0.8131, 0.6478, 0.0023], ["Ga", 0.8304, 0.1654, 0.997], ["N", 0.1709, 0.6663, 0.013], ["N", 0.3302, 0.0028, 0.0129], ["N", 0.1663, 0.171, 0.013], ["N", 0.344, 0.5024, 0.0114], ["N", 0.5111, 0.841, 0.014], ["N", 0.4969, 0.3318, 0.0154], ["N", 0.6659, 0.6773, 0.0148], ["N", 0.8372, 0.0037, 0.0123], ["N", 0.6647, 0.1741, 0.0108], ["N", 0.8389, 0.4996, 0.0159], ["N", 0.9916, 0.8265, 0.0112], ["N", 0.0001, 0.3348, 0.0112], ["Ga", 0.1643, 0.666, 0.0542], ["Ga", 0.3336, 0.0012, 0.0533], ["Ga", 0.1665, 0.1668, 0.0532], ["Ga", 0.3346, 0.4972, 0.0539], ["Ga", 0.5052, 0.8375, 0.0545], ["Ga", 0.4997, 0.3325, 0.0546], ["Ga", 0.6663, 0.669, 0.0543], ["Ga", 0.8338, 0.0004, 0.0526], ["Ga", 0.6672, 0.1686, 0.0522], ["Ga", 0.8339, 0.4993, 0.0549], ["Ga", 0.9982, 0.8328, 0.0529], ["Ga", 0.9991, 0.3329, 0.0523], ["N", 0.0, 0.5, 0.0668], ["N", 0.1667, 0.8333, 0.0668], ["N", 0.0, 0.0, 0.0668], ["N", 0.1667, 0.3333, 0.0668], ["N", 0.3333, 0.6667, 0.0668], ["N", 0.3333, 0.1667, 0.0668], ["N", 0.5, 0.5, 0.0668], ["N", 0.6667, 0.8333, 0.0668], ["N", 0.5, 0.0, 0.0668], ["N", 0.6667, 0.3333, 0.0668], ["N", 0.8333, 0.6667, 0.0668], ["N", 0.8333, 0.1667, 0.0668], ["Ga", 0.0, 0.5, 0.1073], ["Ga", 0.1667, 0.8333, 0.1073], ["Ga", 0.0, 0.0, 0.1073], ["Ga", 0.1667, 0.3333, 0.1073], ["Ga", 0.3333, 0.6667, 0.1073], ["Ga", 0.3333, 0.1667, 0.1073], ["Ga", 0.5, 0.5, 0.1073], ["Ga", 0.6667, 0.8333, 0.1073], ["Ga", 0.5, 0.0, 0.1073], ["Ga", 0.6667, 0.3333, 0.1073], ["Ga", 0.8333, 0.6667, 0.1073], ["Ga", 0.8333, 0.1667, 0.1073], ["N", 0.1667, 0.6667, 0.1205], ["N", 0.3333, 1.0, 0.1205], ["N", 0.1667, 0.1667, 0.1205], ["N", 0.3333, 0.5, 0.1205], ["N", 0.5, 0.8333, 0.1205], ["N", 0.5, 0.3333, 0.1205], ["N", 0.6667, 0.6667, 0.1205], ["N", 0.8333, 1.0, 0.1205], ["N", 0.6667, 0.1667, 0.1205], ["N", 0.8333, 0.5, 0.1205], ["N", 0.0, 0.8333, 0.1205], ["N", 1.0, 0.3333, 0.1205], ["Ga", 0.1667, 0.6667, 0.1609], ["Ga", 0.3333, 1.0, 0.1609], ["Ga", 0.1667, 0.1667, 0.1609], ["Ga", 0.3333, 0.5, 0.1609], ["Ga", 0.5, 0.8333, 0.1609], ["Ga", 0.5, 0.3333, 0.1609], ["Ga", 0.6667, 0.6667, 0.1609], ["Ga", 0.8333, 1.0, 0.1609], ["Ga", 0.6667, 0.1667, 0.1609], ["Ga", 0.8333, 0.5, 0.1609], ["Ga", 0.0, 0.8333, 0.1609], ["Ga", 1.0, 0.3333, 0.1609], ["N", 0.0, 0.5, 0.1741], ["N", 0.1667, 0.8333, 0.1741], ["N", 0.0, 0.0, 0.1741], ["N", 0.1667, 0.3333, 0.1741], ["N", 0.3333, 0.6667, 0.1741], ["N", 0.3333, 0.1667, 0.1741], ["N", 0.5, 0.5, 0.1741], ["N", 0.6667, 0.8333, 0.1741], ["N", 0.5, 0.0, 0.1741], ["N", 0.6667, 0.3333, 0.1741], ["N", 0.8333, 0.6667, 0.1741], ["N", 0.8333, 0.1667, 0.1741], ["Ga", 0.0, 0.5, 0.2145], ["Ga", 0.1667, 0.8333, 0.2145], ["Ga", 0.0, 0.0, 0.2145], ["Ga", 0.1667, 0.3333, 0.2145], ["Ga", 0.3333, 0.6667, 0.2145], ["Ga", 0.3333, 0.1667, 0.2145], ["Ga", 0.5, 0.5, 0.2145], ["Ga", 0.6667, 0.8333, 0.2145], ["Ga", 0.5, 0.0, 0.2145], ["Ga", 0.6667, 0.3333, 0.2145], ["Ga", 0.8333, 0.6667, 0.2145], ["Ga", 0.8333, 0.1667, 0.2145], ["N", 0.1667, 0.6667, 0.2278], ["N", 0.3333, 1.0, 0.2278], ["N", 0.1667, 0.1667, 0.2278], ["N", 0.3333, 0.5, 0.2278], ["N", 0.5, 0.8333, 0.2278], ["N", 0.5, 0.3333, 0.2278], ["N", 0.6667, 0.6667, 0.2278], ["N", 0.8333, 1.0, 0.2278], ["N", 0.6667, 0.1667, 0.2278], ["N", 0.8333, 0.5, 0.2278], ["N", 0.0, 0.8333, 0.2278], ["N", 1.0, 0.3333, 0.2278], ["H", 0.3333, 1.0, 0.2488], ["H", 0.1667, 0.1667, 0.2488], ["H", 0.3333, 0.5, 0.2488], ["H", 0.5, 0.8333, 0.2488], ["H", 0.6667, 0.6667, 0.2488], ["H", 0.6667, 0.1667, 0.2488], ["H", 0.8333, 0.5, 0.2488], ["H", 0.0, 0.8333, 0.2488], ["H", 1.0, 0.3333, 0.2488], ["O", 0.6335, 0.5162, 0.8278], ["N", 0.8527, 0.1033, 0.7932], ["Ti", 0.157, 0.4356, 0.7509], ["Pr", 0.0614, 0.6972, 0.7551], ["N", 0.3222, 0.3302, 0.8476], ["N", 0.1406, 0.0437, 0.8571], ["Ti", 0.4612, 0.3927, 0.7411], ["Ti", 0.2329, 0.6717, 0.6937], ["Pr", 0.609, 0.8215, 0.8789], ["Pr", 0.5117, 0.9714, 0.6749], ["Pr", 0.8648, 0.3321, 0.9285], ["O", 0.5276, 0.4854, 0.6155], ["Ti", 0.5407, 0.2718, 0.6921], ["O", 0.1821, 0.8172, 0.6194], ["O", 0.6308, 0.0394, 0.8537], ["N", 0.9854, 0.5247, 0.9593], ["N", 0.67, 0.5065, 0.9728], ["N", 0.5755, 0.5562, 0.8826], ["O", 0.5107, 0.2382, 0.8645], ["O", 0.8373, 0.9309, 0.8499], ["O", 0.37, 0.7237, 0.897], ["Pr", 0.5439, 0.4088, 0.9291], ["O", 0.3699, 0.4998, 0.7486], ["O", 0.2301, 0.7244, 0.7926], ["Pr", 0.8505, 0.9786, 0.6508], ["Pr", 0.4247, 0.0641, 0.7519], ["Pr", 0.1819, 0.8875, 0.8209], ["O", 0.5674, 0.2088, 0.9195], ["O", 0.3822, 0.0566, 0.8012], ["N", 0.4183, 0.7146, 0.6863], ["O", 0.7829, 0.9793, 0.7336], ["N", 0.0042, 0.5057, 0.6151], ["O", 0.1788, 0.7055, 0.8508], ["Pr", 0.0868, 0.1686, 0.8163], ["Pr", 0.329, 0.0108, 0.936], ["Pr", 0.544, 0.2725, 0.8149], ["O", 0.7808, 0.1228, 0.6756], ["O", 0.6559, 0.8223, 0.6202], ["N", 0.7747, 0.2816, 0.878], ["Pr", 0.825, 0.2331, 0.7179], ["Ti", 0.8285, 0.2521, 0.7858], ["Pr", 0.7979, 0.6165, 0.692], ["N", 0.0921, 0.5558, 0.668], ["O", 0.1389, 0.7641, 0.9112], ["O", 0.1582, 0.8218, 0.9625], ["O", 0.4861, 0.6724, 0.8375], ["O", 0.9954, 0.177, 0.9165], ["N", 0.3353, 0.192, 0.6187], ["Ti", 0.9607, 0.9122, 0.8716], ["Ti", 0.4897, 0.5133, 0.8494], ["O", 0.7014, 0.7528, 0.678], ["O", 0.0332, 0.9947, 0.6811], ["Pr", 0.8167, 0.7635, 0.8106], ["O", 0.0316, 0.9551, 0.7988], ["N", 0.4725, 0.1565, 0.6613], ["O", 0.5038, 0.3143, 0.7697], ["O", 0.5574, 0.4272, 0.6675], ["Ti", 0.8015, 0.2012, 0.8473], ["Ti", 0.1924, 0.213, 0.9441], ["O", 0.0906, 0.4793, 0.9089], ["Pr", 0.2051, 0.0023, 0.6509], ["N", 0.6998, 0.8503, 0.9553], ["N", 0.0354, 0.0283, 0.9585], ["N", 0.3957, 0.2434, 0.7173], ["Ti", 0.5848, 0.1344, 0.8859], ["Ti", 0.7071, 0.97, 0.7673], ["Pr", 0.0382, 0.0024, 0.7276], ["O", 0.6139, 0.5386, 0.7239], ["O", 0.9617, 0.6632, 0.8006], ["O", 0.7875, 0.5118, 0.915], ["Ti", 0.8907, 0.0135, 0.9378], ["Ti", 0.3156, 0.1899, 0.8717], ["Ti", 0.5072, 0.3088, 0.6346], ["O", 0.6664, 0.3235, 0.6164], ["O", 0.6676, 0.7911, 0.7793], ["O", 0.9199, 0.7551, 0.7269], ["Pr", 0.5033, 0.6239, 0.6483], ["N", 0.1792, 0.5905, 0.7305], ["N", 0.8012, 0.1323, 0.958], ["O", 0.011, 0.9796, 0.6192], ["O", 0.962, 0.4067, 0.7662], ["O", 0.3688, 0.9806, 0.8841], ["O", 0.1931, 0.3696, 0.9596], ["O", 0.8533, 0.1637, 0.6185], ["O", 0.8844, 0.8848, 0.9074], ["Pr", 0.2101, 0.6245, 0.9439], ["O", 0.002, 0.2804, 0.8456], ["O", 0.1909, 0.4437, 0.7915], ["N", 0.787, 0.3149, 0.819], ["O", 0.0655, 0.2712, 0.733], ["Pr", 0.5642, 0.726, 0.7228], ["O", 0.9275, 0.7478, 0.8562], ["Ti", 0.6298, 0.9733, 0.9465], ["Pr", 0.9333, 0.7075, 0.9411], ["Pr", 0.768, 0.5088, 0.8691], ["O", 0.5107, 0.8737, 0.7573], ["O", 0.1899, 0.9345, 0.7464], ["Pr", 0.1476, 0.3455, 0.8857], ["Ti", 0.2594, 0.7857, 0.8839], ["O", 0.6871, 0.1517, 0.7616], ["O", 0.5677, 0.12, 0.7105], ["O", 0.6306, 0.0025, 0.9082], ["O", 0.2685, 0.8527, 0.6833], ["O", 0.3218, 0.6446, 0.6187], ["N", 0.3445, 0.2115, 0.9608], ["Pr", 0.0583, 0.5252, 0.8175], ["Pr", 0.8538, 0.3377, 0.6464], ["N", 0.2818, 0.24, 0.9072], ["Ti", 0.1546, 0.6367, 0.6335], ["Pr", 0.4079, 0.6778, 0.7907], ["N", 0.462, 0.9399, 0.9616], ["O", 0.7551, 0.3795, 0.6931]]}, "structure_after_r2scan": {"lattice_angstrom": [[9.567, 5.524, 0.0], [-9.567, 5.524, 0.0], [0.0, 0.0, 48.425]], "sites_fractional": [["Ga", 0.9994, 0.4997, 0.5785], ["Ga", 0.1676, 0.8282, 0.5819], ["Ga", 0.9992, 0.9951, 0.5826], ["Ga", 0.1666, 0.3297, 0.5738], ["Ga", 0.3301, 0.6609, 0.5811], ["Ga", 0.3316, 0.1704, 0.5818], ["Ga", 0.5028, 0.4938, 0.5797], ["Ga", 0.6665, 0.8323, 0.5832], ["Ga", 0.4994, 0.9991, 0.5732], ["Ga", 0.6651, 0.3307, 0.5798], ["Ga", 0.8331, 0.6642, 0.5734], ["Ga", 0.8376, 0.163, 0.5824], ["N", 0.1698, 0.6667, 0.5656], ["N", 0.331, 0.9996, 0.5672], ["N", 0.1617, 0.1606, 0.5659], ["N", 0.336, 0.4978, 0.5665], ["N", 0.4986, 0.8294, 0.5674], ["N", 0.5003, 0.3288, 0.5651], ["N", 0.6665, 0.6677, 0.5665], ["N", 0.8326, 0.9951, 0.5676], ["N", 0.6706, 0.165, 0.5668], ["N", 0.8292, 0.4957, 0.565], ["N", 0.0032, 0.8307, 0.5668], ["N", 0.9994, 0.3306, 0.5659], ["Ga", 0.1676, 0.6675, 0.5261], ["Ga", 0.3312, 0.0002, 0.5261], ["Ga", 0.1658, 0.1643, 0.5257], ["Ga", 0.3347, 0.5008, 0.5257], ["Ga", 0.5001, 0.8311, 0.526], ["Ga", 0.4999, 0.3325, 0.5259], ["Ga", 0.6655, 0.6674, 0.5258], ["Ga", 0.8334, 0.9992, 0.5273], ["Ga", 0.6692, 0.1682, 0.5258], ["Ga", 0.8324, 0.4984, 0.525], ["Ga", 0.0021, 0.8348, 0.526], ["Ga", 0.9987, 0.3325, 0.5255], ["N", 0.0, 0.5, 0.5126], ["N", 0.1667, 0.8333, 0.5126], ["N", 0.0, 0.0, 0.5126], ["N", 0.1667, 0.3333, 0.5126], ["N", 0.3333, 0.6667, 0.5126], ["N", 0.3333, 0.1667, 0.5126], ["N", 0.5, 0.5, 0.5126], ["N", 0.6667, 0.8333, 0.5126], ["N", 0.5, 0.0, 0.5126], ["N", 0.6667, 0.3333, 0.5126], ["N", 0.8333, 0.6667, 0.5126], ["N", 0.8333, 0.1667, 0.5126], ["Ga", 0.0, 0.5, 0.4721], ["Ga", 0.1667, 0.8333, 0.4721], ["Ga", 0.0, 0.0, 0.4721], ["Ga", 0.1667, 0.3333, 0.4721], ["Ga", 0.3333, 0.6667, 0.4721], ["Ga", 0.3333, 0.1667, 0.4721], ["Ga", 0.5, 0.5, 0.4721], ["Ga", 0.6667, 0.8333, 0.4721], ["Ga", 0.5, 0.0, 0.4721], ["Ga", 0.6667, 0.3333, 0.4721], ["Ga", 0.8333, 0.6667, 0.4721], ["Ga", 0.8333, 0.1667, 0.4721], ["N", 0.1667, 0.6667, 0.4589], ["N", 0.3333, 1.0, 0.4589], ["N", 0.1667, 0.1667, 0.4589], ["N", 0.3333, 0.5, 0.4589], ["N", 0.5, 0.8333, 0.4589], ["N", 0.5, 0.3333, 0.4589], ["N", 0.6667, 0.6667, 0.4589], ["N", 0.8333, 1.0, 0.4589], ["N", 0.6667, 0.1667, 0.4589], ["N", 0.8333, 0.5, 0.4589], ["N", 0.0, 0.8333, 0.4589], ["N", 1.0, 0.3333, 0.4589], ["Ga", 0.1667, 0.6667, 0.4185], ["Ga", 0.3333, 1.0, 0.4185], ["Ga", 0.1667, 0.1667, 0.4185], ["Ga", 0.3333, 0.5, 0.4185], ["Ga", 0.5, 0.8333, 0.4185], ["Ga", 0.5, 0.3333, 0.4185], ["Ga", 0.6667, 0.6667, 0.4185], ["Ga", 0.8333, 1.0, 0.4185], ["Ga", 0.6667, 0.1667, 0.4185], ["Ga", 0.8333, 0.5, 0.4185], ["Ga", 0.0, 0.8333, 0.4185], ["Ga", 1.0, 0.3333, 0.4185], ["N", 0.0, 0.5, 0.4053], ["N", 0.1667, 0.8333, 0.4053], ["N", 0.0, 0.0, 0.4053], ["N", 0.1667, 0.3333, 0.4053], ["N", 0.3333, 0.6667, 0.4053], ["N", 0.3333, 0.1667, 0.4053], ["N", 0.5, 0.5, 0.4053], ["N", 0.6667, 0.8333, 0.4053], ["N", 0.5, 0.0, 0.4053], ["N", 0.6667, 0.3333, 0.4053], ["N", 0.8333, 0.6667, 0.4053], ["N", 0.8333, 0.1667, 0.4053], ["Ga", 0.0, 0.5, 0.3649], ["Ga", 0.1667, 0.8333, 0.3649], ["Ga", 0.0, 0.0, 0.3649], ["Ga", 0.1667, 0.3333, 0.3649], ["Ga", 0.3333, 0.6667, 0.3649], ["Ga", 0.3333, 0.1667, 0.3649], ["Ga", 0.5, 0.5, 0.3649], ["Ga", 0.6667, 0.8333, 0.3649], ["Ga", 0.5, 0.0, 0.3649], ["Ga", 0.6667, 0.3333, 0.3649], ["Ga", 0.8333, 0.6667, 0.3649], ["Ga", 0.8333, 0.1667, 0.3649], ["N", 0.1667, 0.6667, 0.3517], ["N", 0.3333, 1.0, 0.3517], ["N", 0.1667, 0.1667, 0.3517], ["N", 0.3333, 0.5, 0.3517], ["N", 0.5, 0.8333, 0.3517], ["N", 0.5, 0.3333, 0.3517], ["N", 0.6667, 0.6667, 0.3517], ["N", 0.8333, 1.0, 0.3517], ["N", 0.6667, 0.1667, 0.3517], ["N", 0.8333, 0.5, 0.3517], ["N", 0.0, 0.8333, 0.3517], ["N", 1.0, 0.3333, 0.3517], ["H", 0.3333, 1.0, 0.3306], ["H", 0.1667, 0.1667, 0.3306], ["H", 0.3333, 0.5, 0.3306], ["H", 0.5, 0.8333, 0.3306], ["H", 0.6667, 0.6667, 0.3306], ["H", 0.6667, 0.1667, 0.3306], ["H", 0.8333, 0.5, 0.3306], ["H", 0.0, 0.8333, 0.3306], ["H", 1.0, 0.3333, 0.3306], ["Ga", 0.993, 0.5008, 0.9975], ["Ga", 0.1637, 0.8336, 0.9997], ["Ga", 0.002, 0.0045, 0.9988], ["Ga", 0.1687, 0.3399, 0.9989], ["Ga", 0.3435, 0.6745, 0.0084], ["Ga", 0.3328, 0.1735, 0.9992], ["Ga", 0.5195, 0.5029, 0.9993], ["Ga", 0.6752, 0.8401, 0.9963], ["Ga", 0.4934, 0.9994, 0.9987], ["Ga", 0.6652, 0.3521, 0.9994], ["Ga", 0.8111, 0.6478, 0.0016], ["Ga", 0.8286, 0.1666, 0.9966], ["N", 0.1696, 0.667, 0.0128], ["N", 0.3282, 0.0022, 0.0129], ["N", 0.1658, 0.172, 0.0132], ["N", 0.3429, 0.5037, 0.0116], ["N", 0.5102, 0.8416, 0.014], ["N", 0.495, 0.3318, 0.0153], ["N", 0.6646, 0.6773, 0.0148], ["N", 0.8359, 0.0051, 0.0125], ["N", 0.6628, 0.1744, 0.0107], ["N", 0.836, 0.5, 0.0157], ["N", 0.9901, 0.8271, 0.0112], ["N", 0.9991, 0.3355, 0.0113], ["Ga", 0.1642, 0.6661, 0.0538], ["Ga", 0.3333, 0.0011, 0.053], ["Ga", 0.1666, 0.167, 0.0531], ["Ga", 0.3348, 0.4976, 0.0536], ["Ga", 0.505, 0.8374, 0.0542], ["Ga", 0.4995, 0.3323, 0.0543], ["Ga", 0.6663, 0.669, 0.0541], ["Ga", 0.8336, 0.0008, 0.0525], ["Ga", 0.6668, 0.1688, 0.0519], ["Ga", 0.8335, 0.4993, 0.0546], ["Ga", 0.9976, 0.8325, 0.0526], ["Ga", 0.9988, 0.3328, 0.0521], ["N", 0.0, 0.5, 0.0668], ["N", 0.1667, 0.8333, 0.0668], ["N", 0.0, 0.0, 0.0668], ["N", 0.1667, 0.3333, 0.0668], ["N", 0.3333, 0.6667, 0.0668], ["N", 0.3333, 0.1667, 0.0668], ["N", 0.5, 0.5, 0.0668], ["N", 0.6667, 0.8333, 0.0668], ["N", 0.5, 0.0, 0.0668], ["N", 0.6667, 0.3333, 0.0668], ["N", 0.8333, 0.6667, 0.0668], ["N", 0.8333, 0.1667, 0.0668], ["Ga", 0.0, 0.5, 0.1073], ["Ga", 0.1667, 0.8333, 0.1073], ["Ga", 0.0, 0.0, 0.1073], ["Ga", 0.1667, 0.3333, 0.1073], ["Ga", 0.3333, 0.6667, 0.1073], ["Ga", 0.3333, 0.1667, 0.1073], ["Ga", 0.5, 0.5, 0.1073], ["Ga", 0.6667, 0.8333, 0.1073], ["Ga", 0.5, 0.0, 0.1073], ["Ga", 0.6667, 0.3333, 0.1073], ["Ga", 0.8333, 0.6667, 0.1073], ["Ga", 0.8333, 0.1667, 0.1073], ["N", 0.1667, 0.6667, 0.1205], ["N", 0.3333, 1.0, 0.1205], ["N", 0.1667, 0.1667, 0.1205], ["N", 0.3333, 0.5, 0.1205], ["N", 0.5, 0.8333, 0.1205], ["N", 0.5, 0.3333, 0.1205], ["N", 0.6667, 0.6667, 0.1205], ["N", 0.8333, 1.0, 0.1205], ["N", 0.6667, 0.1667, 0.1205], ["N", 0.8333, 0.5, 0.1205], ["N", 0.0, 0.8333, 0.1205], ["N", 1.0, 0.3333, 0.1205], ["Ga", 0.1667, 0.6667, 0.1609], ["Ga", 0.3333, 1.0, 0.1609], ["Ga", 0.1667, 0.1667, 0.1609], ["Ga", 0.3333, 0.5, 0.1609], ["Ga", 0.5, 0.8333, 0.1609], ["Ga", 0.5, 0.3333, 0.1609], ["Ga", 0.6667, 0.6667, 0.1609], ["Ga", 0.8333, 1.0, 0.1609], ["Ga", 0.6667, 0.1667, 0.1609], ["Ga", 0.8333, 0.5, 0.1609], ["Ga", 0.0, 0.8333, 0.1609], ["Ga", 1.0, 0.3333, 0.1609], ["N", 0.0, 0.5, 0.1741], ["N", 0.1667, 0.8333, 0.1741], ["N", 0.0, 0.0, 0.1741], ["N", 0.1667, 0.3333, 0.1741], ["N", 0.3333, 0.6667, 0.1741], ["N", 0.3333, 0.1667, 0.1741], ["N", 0.5, 0.5, 0.1741], ["N", 0.6667, 0.8333, 0.1741], ["N", 0.5, 0.0, 0.1741], ["N", 0.6667, 0.3333, 0.1741], ["N", 0.8333, 0.6667, 0.1741], ["N", 0.8333, 0.1667, 0.1741], ["Ga", 0.0, 0.5, 0.2145], ["Ga", 0.1667, 0.8333, 0.2145], ["Ga", 0.0, 0.0, 0.2145], ["Ga", 0.1667, 0.3333, 0.2145], ["Ga", 0.3333, 0.6667, 0.2145], ["Ga", 0.3333, 0.1667, 0.2145], ["Ga", 0.5, 0.5, 0.2145], ["Ga", 0.6667, 0.8333, 0.2145], ["Ga", 0.5, 0.0, 0.2145], ["Ga", 0.6667, 0.3333, 0.2145], ["Ga", 0.8333, 0.6667, 0.2145], ["Ga", 0.8333, 0.1667, 0.2145], ["N", 0.1667, 0.6667, 0.2278], ["N", 0.3333, 1.0, 0.2278], ["N", 0.1667, 0.1667, 0.2278], ["N", 0.3333, 0.5, 0.2278], ["N", 0.5, 0.8333, 0.2278], ["N", 0.5, 0.3333, 0.2278], ["N", 0.6667, 0.6667, 0.2278], ["N", 0.8333, 1.0, 0.2278], ["N", 0.6667, 0.1667, 0.2278], ["N", 0.8333, 0.5, 0.2278], ["N", 0.0, 0.8333, 0.2278], ["N", 1.0, 0.3333, 0.2278], ["H", 0.3333, 1.0, 0.2488], ["H", 0.1667, 0.1667, 0.2488], ["H", 0.3333, 0.5, 0.2488], ["H", 0.5, 0.8333, 0.2488], ["H", 0.6667, 0.6667, 0.2488], ["H", 0.6667, 0.1667, 0.2488], ["H", 0.8333, 0.5, 0.2488], ["H", 0.0, 0.8333, 0.2488], ["H", 1.0, 0.3333, 0.2488], ["O", 0.625, 0.5148, 0.8282], ["N", 0.8383, 0.1062, 0.7948], ["Ti", 0.1403, 0.4344, 0.7507], ["Pr", 0.0533, 0.7013, 0.7549], ["N", 0.3103, 0.3298, 0.8477], ["N", 0.1314, 0.0419, 0.8578], ["Ti", 0.4511, 0.3997, 0.7421], ["Ti", 0.2249, 0.6709, 0.6937], ["Pr", 0.5979, 0.8151, 0.8776], ["Pr", 0.5008, 0.9719, 0.6755], ["Pr", 0.8587, 0.3331, 0.9274], ["O", 0.5277, 0.4894, 0.6162], ["Ti", 0.5301, 0.2692, 0.6928], ["O", 0.1826, 0.8206, 0.6197], ["O", 0.6236, 0.0403, 0.8534], ["N", 0.9755, 0.5224, 0.9596], ["N", 0.6653, 0.5052, 0.9726], ["N", 0.5654, 0.5586, 0.8829], ["O", 0.5042, 0.2387, 0.8649], ["O", 0.8193, 0.9165, 0.8513], ["O", 0.3604, 0.72, 0.8975], ["Pr", 0.5411, 0.4011, 0.9278], ["O", 0.3633, 0.51, 0.7491], ["O", 0.2201, 0.7238, 0.792], ["Pr", 0.8435, 0.9771, 0.6514], ["Pr", 0.4139, 0.0755, 0.7526], ["Pr", 0.1685, 0.8842, 0.8195], ["O", 0.5664, 0.2039, 0.9199], ["O", 0.3712, 0.0589, 0.8014], ["N", 0.4133, 0.7185, 0.6871], ["O", 0.7721, 0.9804, 0.7346], ["N", 0.9887, 0.5095, 0.6157], ["O", 0.1695, 0.704, 0.8502], ["Pr", 0.086, 0.1758, 0.8163], ["Pr", 0.3257, 0.0082, 0.9346], ["Pr", 0.5369, 0.2718, 0.8153], ["O", 0.7685, 0.117, 0.6757], ["O", 0.6487, 0.8221, 0.6207], ["N", 0.7692, 0.2816, 0.8777], ["Pr", 0.8094, 0.2216, 0.719], ["Ti", 0.8173, 0.2554, 0.7858], ["Pr", 0.7824, 0.6122, 0.6934], ["N", 0.0881, 0.5487, 0.6672], ["O", 0.1344, 0.7642, 0.9113], ["O", 0.155, 0.8228, 0.9622], ["O", 0.4782, 0.6725, 0.8369], ["O", 0.9944, 0.1748, 0.9173], ["N", 0.3249, 0.1976, 0.619], ["Ti", 0.9515, 0.9053, 0.8717], ["Ti", 0.4819, 0.5139, 0.8491], ["O", 0.6966, 0.7563, 0.678], ["O", 0.0263, 0.9957, 0.6804], ["Pr", 0.8079, 0.7643, 0.8113], ["O", 0.0199, 0.9574, 0.7994], ["N", 0.4586, 0.1553, 0.6616], ["O", 0.4866, 0.3219, 0.7715], ["O", 0.5454, 0.4275, 0.6681], ["Ti", 0.7944, 0.2018, 0.8464], ["Ti", 0.1905, 0.2135, 0.9437], ["O", 0.0839, 0.4776, 0.9083], ["Pr", 0.1967, 0.0008, 0.6509], ["N", 0.6969, 0.8541, 0.9561], ["N", 0.0315, 0.0316, 0.9595], ["N", 0.3912, 0.2479, 0.7185], ["Ti", 0.5806, 0.1305, 0.8851], ["Ti", 0.6948, 0.9693, 0.7689], ["Pr", 0.026, 0.0005, 0.7276], ["O", 0.6072, 0.5428, 0.7256], ["O", 0.9537, 0.6667, 0.8002], ["O", 0.7816, 0.5085, 0.9142], ["Ti", 0.8871, 0.0122, 0.9383], ["Ti", 0.3086, 0.1906, 0.8711], ["Ti", 0.4977, 0.3088, 0.6355], ["O", 0.6579, 0.319, 0.6176], ["O", 0.6588, 0.7923, 0.78], ["O", 0.9065, 0.7562, 0.7278], ["Pr", 0.4994, 0.6269, 0.6496], ["N", 0.1638, 0.5901, 0.7299], ["N", 0.7978, 0.1339, 0.9579], ["O", 0.0023, 0.9725, 0.6194], ["O", 0.9546, 0.4103, 0.7659], ["O", 0.3648, 0.9768, 0.8843], ["O", 0.1959, 0.3709, 0.9601], ["O", 0.8512, 0.1649, 0.6195], ["O", 0.8876, 0.8808, 0.9085], ["Pr", 0.2033, 0.6263, 0.9426], ["O", 0.9938, 0.2772, 0.8461], ["O", 0.1788, 0.4382, 0.7914], ["N", 0.7798, 0.3224, 0.8193], ["O", 0.0508, 0.2672, 0.7332], ["Pr", 0.5638, 0.7342, 0.7236], ["O", 0.9203, 0.7416, 0.8564], ["Ti", 0.6259, 0.9754, 0.9457], ["Pr", 0.9283, 0.7057, 0.9395], ["Pr", 0.7584, 0.5029, 0.8675], ["O", 0.5011, 0.8748, 0.7585], ["O", 0.1791, 0.9394, 0.7472], ["Pr", 0.1369, 0.3381, 0.8851], ["Ti", 0.2523, 0.7828, 0.8832], ["O", 0.6728, 0.1555, 0.7623], ["O", 0.5553, 0.1182, 0.7112], ["O", 0.6273, 0.9993, 0.9074], ["O", 0.2519, 0.8468, 0.6821], ["O", 0.3124, 0.6361, 0.6187], ["N", 0.3398, 0.2052, 0.9605], ["Pr", 0.0497, 0.5266, 0.8166], ["Pr", 0.8469, 0.3373, 0.6481], ["N", 0.2797, 0.2405, 0.9072], ["Ti", 0.147, 0.634, 0.6334], ["Pr", 0.3974, 0.6741, 0.7898], ["N", 0.4582, 0.938, 0.9617], ["O", 0.7459, 0.3767, 0.6927]]}, "definitions": "The barrier for holes is the channel's valence edge less the insulator's, and that for electrons is the insulator's conduction edge less the channel's. By our own rule, the glass's valence edge passes over one filled level for every 20 anions, which in oxides usually puts it 0.2 to 0.7 eV under the highest, and with nitrogen can put it further. Its conduction edge passes over up to as many empty levels that are spread over fewer than ten atoms.", "run_times": ["r²SCAN and HSE06 on the channel's crystal in our DFT code (4 atoms): 11 s on 16 vCPUs (Intel Xeon).", "melt, quench and vibrations of the glass with PET-MAD, 6 runs (99 atoms): 926 to 1,402 s each on 4 vCPUs (AMD EPYC, Intel Xeon).", "r²SCAN relaxation of the glass in our DFT code, 6 runs (99 atoms): 269 to 1,143 s each on 16 vCPUs (Intel Xeon).", "levels of the glass in our DFT code, once with HSE06 and twice with dielectric-dependent PBE0, 6 runs (99 atoms): 393 to 760 s each on 16 vCPUs (Intel Xeon).", "melt and quench of the insulator on the channel with PET-MAD, 10 runs (280 atoms): 1,104 to 1,609 s each on 16 vCPUs (AMD EPYC).", "r²SCAN relaxation of the stack in our DFT code, 10 runs (370 atoms): 671 to 1,800 s each on 16 vCPUs (Intel Xeon)."]}